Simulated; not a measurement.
{"formula": "La4SnCBi", "space_group": "Cmcm", "property": "relaxed structure and formation energy", "method": {"name": "r²SCAN", "program": "dft", "known_error": "On alloys and other crystals with few anions or none in our tests, it missed measured formation enthalpies by 0.05 eV per atom and volumes by 1.5% on average. Its competing phases and elements may have used any of our builds. Put on one zero, their energies agreed within 0.13 meV per atom in nine of ten, but about one magnetic run in fifty ended in another state."}, "notes": ["A learned potential took the relaxation's first steps, and DFT finished it. No distortion of lower symmetry was looked for, except any that an order of spins or orbitals brings, so the crystal may be unstable against one.", "The values with spin–orbit coupling rest on a further run, with no atom moved and the spins started along c. All the others leave it out.", "The hull is built from a list of measured and predicted phases of these elements, in the same method. Most of those were relaxed by a learned potential and then loosely by DFT, which in a few left the potential's cell as it was.", "Without spin–orbit coupling, which lowers free atoms of Tl, Pb, Bi and Po, the cohesive energy is too high.", "The states at the Fermi level are averaged over about 0.1 eV.", "A label such as La1 counts that element's sites, in the structure's order.", "Our list of phases has no other structure of this formula, so none was compared.", "r²SCAN puts grey tin, the reference for Sn, about 0.1 eV per atom too far below white tin, the metal (against the real difference in Mehl et al., arXiv:2010.07168). So a metal's formation energy can be about 0.1 eV too high for each Sn atom, as our fit to measured intermetallics also finds, with a wide scatter. That changes its energy above the hull only where elemental Sn is a competing phase."], "caution": "Some of these results are doubtful; see the notes after them.", "values": {"formation_energy_eV_per_atom": -0.769, "energy_above_hull_meV_per_atom": 46, "cohesive_energy_eV_per_atom": 4.89, "band_gap_eV": 0.0, "states_at_fermi_level_per_eV_per_atom": 0.51, "unenhanced_sommerfeld_coefficient_mJ_per_K2_per_mol_of_atoms": 1.21, "density_g_per_cm3": 6.68, "volume_Å3_per_atom": 31.82, "magnetic_order": "ferromagnetic", "kind_of_order_is_decided_in_this_method": true, "net_moment_μB_per_formula_unit": 0.47, "formation_energy_with_spin_orbit_eV_per_atom": -0.761, "band_gap_with_spin_orbit_eV": 0.0, "states_at_fermi_level_with_spin_orbit_per_eV_per_atom": 0.51, "dimensions_of_bonding": 3, "is_polar": false, "nearest_neighbours_Å": {"La–C": 2.41, "La–Sn": 3.26, "La–Bi": 3.44}, "neighbours": {"La1": "3 Sn (1 at 3.26 and 2 at 3.63 Å), 1 C at 3.34 Å, 2 Bi at 3.63 Å and 4 La at 3.91 Å", "La2": "1 C at 2.41 Å, 3 Bi (1 at 3.44 and 2 at 3.61 Å), 2 Sn at 3.61 Å and 4 La at 3.76 Å", "La3": "2 C at 2.57 Å (180° apart), 2 Sn at 3.49 Å, 2 Bi at 3.51 Å and 8 La (4 at 3.59, 2 at 3.76 and 2 at 3.91 Å)", "Sn": "9 La at 3.26 to 3.63 Å", "C": "6 La (1 at 2.41, 4 at 2.57 and 1 at 3.34 Å)", "Bi": "9 La at 3.44 to 3.63 Å"}, "lowest_mixture_of_other_formulas": [{"formula": "La3SnC", "space_group": "Pm-3m", "share_of_atoms": 0.714, "formation_energy_eV_per_atom": -0.616, "structure_is_from": "the Materials Project"}, {"formula": "LaBi", "space_group": "Fm-3m", "share_of_atoms": 0.286, "formation_energy_eV_per_atom": -1.312, "structure_is_from": "the Materials Project"}], "energy_above_that_mixture_meV_per_atom": 46}, "structure": {"cell": {"a": 7.185, "b": 17.278, "c": 7.177}, "sites": [["La", "4c", 0, 0.0779, 0.25], ["La", "4c", 0, 0.4108, 0.25], ["La", "8d", 0.25, 0.25, 0], ["Sn", "4c", 0, 0.889, 0.25], ["C", "4c", 0, 0.2713, 0.25], ["Bi", "4c", 0, 0.61, 0.25]], "relaxed_in": "r²SCAN", "before_relaxation": {"source": "a calculated one from the Alexandria database", "space_group": "Cmcm", "cell": {"a": 7.203, "b": 17.176, "c": 7.192}, "sites": [["La", "4c", 0, 0.081, 0.25], ["La", "4c", 0, 0.4103, 0.25], ["La", "8d", 0.25, 0.25, 0], ["Sn", "4c", 0, 0.8896, 0.25], ["C", "4c", 0, 0.269, 0.25], ["Bi", "4c", 0, 0.6096, 0.25]]}}, "notes_on_the_results": {"notes": ["The formation energy is relative to double hcp La, grey Sn, graphite and rhombohedral Bi.", "DFT often gives a metal weak moments that the real one lacks, so this one's may not be real."]}, "run_times": {"relaxation_and_ground_state": ["The learned potential PET-MAD, first guess at the structure, which DFT may not use (14 atoms): 11 s on 4 vCPUs (AMD EPYC).", "r²SCAN single point, 2 runs (14 atoms): 14 s (72 k-points, light settings) and 22 s (24 k-points, spin-polarised) on 4 vCPUs (AMD EPYC).", "r²SCAN single point, 9 runs: from 10 s (14 atoms, 72 k-points, spin-polarised, light settings) to 49 s (28 atoms, 36 k-points, spin-polarised, light settings) on 16 vCPUs (AMD EPYC), summing to 3.8 min.", "r²SCAN relaxation (14 atoms, 120 k-points, spin-polarised, 5 steps): 35 s on 16 vCPUs (AMD EPYC).", "r²SCAN single point with band energies (14 atoms, 200 k-points, bands at 114 k-points, spin-polarised): 51 s on 16 vCPUs (AMD EPYC).", "r²SCAN single point with density of states (14 atoms, 48 k-points, 384-point k-mesh for the density of states, spin-polarised): 32 s on 16 vCPUs (AMD EPYC).", "r²SCAN+SOC single point with density of states (14 atoms, 48 k-points, 384-point k-mesh for the density of states): 1.9 min on 16 vCPUs (AMD EPYC).", "Together these used 2.1 vCPU-hours."]}}